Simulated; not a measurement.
{"formula": "Ba2AgTeO6", "space_group": "I4/m", "property": "magnetic ground state among collinear orders", "method": {"name": "r²SCAN", "program": "dft", "known_error": "On insulators without a U in our tests, it told rightly whether a magnet has a net moment or is an antiferromagnet in 124 of 135, missed measured ordered moments by 0.4 μB on average, and gave an order to 9 of 22 that really have none. Its competing phases and elements may have used one too. Put on one zero, their energies agreed within 0.13 meV per atom in nine of ten, but about one magnetic run in fifty ended in another state."}, "notes": ["The moments are spins alone, and a site's is that within a sphere whose radius is about 0.4 of its atom's shortest bond.", "A label such as O2 counts that element's sites, in the structure's order.", "The values with spin–orbit coupling rest on a further run, with no atom moved and the spins started along c. All the others leave it out."], "caution": "Some of these results are doubtful; see the notes after them.", "values": {"magnetic_order": "antiferromagnetic", "kind_of_order_is_decided_in_this_method": true, "net_moment_μB_per_formula_unit": 0.0, "site_moments_μB": {"Ag": [0.41, -0.41], "O2": [0.1, -0.1, 0.07, -0.07]}, "with_spin_orbit": {"sizes_of_spin_moments_μB": {"Ag": 0.4}}, "without_it_on_the_same_k_points": {"sizes_of_spin_moments_μB": {"Ag": 0.41}}, "list_of_orders": [{"order": "the ground state's order (spins opposed in half of the Ag–Ag pairs at 5.74 Å and half at 6.04 Å)", "energy_meV_per_magnetic_atom": -10.3}, {"order": "spins opposed in half of the Ag–Ag pairs at 5.74 Å and 1/4 at 6.04 Å", "energy_meV_per_magnetic_atom": -6.4}, {"order": "spins opposed in 1/4 of the Ag–Ag pairs at 5.74 Å and 3/4 at 6.04 Å", "energy_meV_per_magnetic_atom": -3.1}, {"order": "spins opposed in all of the Ag–Ag pairs at 5.74 Å and half at 6.04 Å", "energy_meV_per_magnetic_atom": -0.7}, {"order": "parallel spins", "energy_meV_per_magnetic_atom": 0}]}, "structure": {"cell": {"a": 5.741, "c": 8.952}, "sites": [["Ag", "2a", 0, 0, 0], ["Ba", "4d", 0, 0.5, 0.25], ["Te", "2b", 0, 0, 0.5], ["O", "4e", 0, 0, 0.2858], ["O", "8h", 0.2197, 0.3081, 0]], "relaxed_in": "r²SCAN", "starting_structure": "a calculated one, made by putting other elements into a structure from the Materials Project or the Crystallography Open Database and relaxing it with the learned potential PET-OMat"}, "ground_state": {"method": "r²SCAN", "program": "dft", "energy_above_hull_meV_per_atom": 0}, "notes_on_the_results": {"notes": ["By their coarse meshes of k-points, the list's energies can be several meV off.", "Spins are opposed in half of the Ag–Ag pairs at 5.74 Å and in half at 6.04 Å. The spins form alternating (101) layers, 4.8 Å apart.", "This is the lowest state found from seven collinear starts. The list's distances and energies, per Ag, are from rougher runs with fewer k-points, on the structure relaxed from parallel spins. With the two compared states relaxed and with the full k-points, this state lies 11.0 meV per Ag below parallel spins. The list leaves out further states, from +5.9 up.", "Without a U, the gap in r²SCAN of a compound with moments on an open d shell can be several times too narrow."]}}